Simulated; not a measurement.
{"formula": "K2Ta2O3F6", "space_group": "Pnma", "property": "relaxed structure and formation energy", "method": {"name": "r²SCAN", "program": "dft", "known_error": "On oxides and halides in our tests, it missed measured formation enthalpies by 0.07 eV per atom and volumes by 1% on average. Its competing phases and elements may have used any of our builds. Put on one zero, their energies agreed within 0.13 meV per atom in nine of ten, but about one magnetic run in fifty ended in another state."}, "notes": ["A learned potential took the relaxation's first steps, and DFT finished it. No distortion of lower symmetry was looked for, except any that an order of spins or orbitals brings, so the crystal may be unstable against one.", "The values with spin–orbit coupling rest on a further run, with no atom moved. All the others leave it out.", "The hull is built from a list of measured and predicted phases of these elements, in the same method. Most of those were relaxed by a learned potential and then loosely by DFT, which in a few left the potential's cell as it was.", "In our tests the cohesive energies of 22 transition metals missed by 0.4 eV per atom on average, and a compound carries its elements' errors in proportion.", "A label such as K1 counts that element's sites, in the structure's order.", "The formation energy is relative to bcc K, bcc Ta, O₂ molecules and F₂ molecules.", "Our list of phases has no other structure of this formula, so none was compared.", "In a wide-gap oxide of Ti, V, Nb, Ta, Mo or W, the gap in r²SCAN is typically 0 to 15% below the measured edge of absorption, by our tests.", "With spin–orbit coupling a gap in r²SCAN is usually too narrow, so it needn't be nearer the real one than the gap without."], "caution": "Some of these results are doubtful; see the notes after them.", "structure": {"cell": {"a": 10.192, "b": 5.598, "c": 14.405}, "sites": [["K", "4c", 0.0615, 0.25, 0.0985], ["K", "4c", 0.2551, 0.25, 0.7906], ["Ta", "4c", 0.2198, 0.25, 0.5081], ["Ta", "4c", 0.4348, 0.25, 0.1507], ["O", "4c", 0.1063, 0.25, 0.4025], ["O", "8d", 0.1337, -0.0011, 0.573], ["F", "4c", 0.2655, 0.25, 0.2187], ["F", "4c", 0.3573, 0.25, 0.6051], ["F", "8d", 0.0132, 0.5124, 0.7436], ["F", "8d", 0.1634, 0.5142, 0.9471]], "relaxed_in": "r²SCAN", "before_relaxation": {"source": "a measured one from the Crystallography Open Database", "space_group": "Pnma", "cell": {"a": 10.212, "b": 5.581, "c": 14.499}, "sites": [["K", "4c", 0.0595, 0.25, 0.0983], ["K", "4c", 0.2608, 0.25, 0.7918], ["Ta", "4c", 0.2186, 0.25, 0.5085], ["Ta", "4c", 0.434, 0.25, 0.1492], ["O", "4c", 0.105, 0.25, 0.4066], ["O", "8d", 0.1372, 0.0003, 0.5741], ["F", "4c", 0.2692, 0.25, 0.2191], ["F", "4c", 0.3587, 0.25, 0.603], ["F", "8d", 0.0102, 0.5131, 0.7403], ["F", "8d", 0.1681, 0.52, 0.9466]]}}, "values": {"formation_energy_eV_per_atom": -3.368, "energy_above_hull_meV_per_atom": 0, "cohesive_energy_eV_per_atom": 5.78, "band_gap_eV": 4.53, "gap_is_direct": true, "least_direct_gap_eV": 4.53, "density_g_per_cm3": 4.87, "volume_Å3_per_atom": 15.8, "magnetic_order": "none", "formation_energy_with_spin_orbit_eV_per_atom": -3.366, "band_gap_with_spin_orbit_eV": 4.41, "least_direct_gap_with_spin_orbit_eV": 4.41, "dimensions_of_bonding": 3, "is_polar": false, "nearest_neighbours_Å": {"Ta–O": 1.9, "Ta–F": 1.96, "K–F": 2.71}, "neighbours": {"K1": "9 F at 2.71 to 2.92 Å", "K2": "9 F at 2.85 to 3.05 Å and 2 O at 3.53 Å [2 more O at 3.65 Å]", "Ta1 and Ta2": "3 O at 1.90 to 1.92 Å and 3 F at 1.96 to 1.98 Å [TaO₃F₃ octahedron, angles 83 to 96°]", "O1": "2 Ta at 1.91 Å (151° apart) and 2 K at 3.53 Å", "O2": "2 Ta at 1.90 and 1.92 Å (172° apart)", "F1, F2, F3 and F4": "1 Ta at 1.96 to 1.98 Å and 3 K at 2.71 to 3.05 Å"}, "shortest_distances_of_other_pairs_Å": {"K–O": 3.42, "Ta–Ta": 3.7, "K–Ta": 3.81}, "lowest_mixture_of_other_formulas": [{"formula": "K2TaF7", "space_group": "P2_1/c", "share_of_atoms": 0.659, "formation_energy_eV_per_atom": -3.473, "structure_is_from": "the Materials Project"}, {"formula": "KTa5O13", "space_group": "Pbcm", "share_of_atoms": 0.278, "formation_energy_eV_per_atom": -3.068, "structure_is_from": "the Materials Project"}, {"formula": "K2Ta4O11", "space_group": "R-3c", "share_of_atoms": 0.062, "formation_energy_eV_per_atom": -3.022, "structure_is_from": "the Materials Project"}], "energy_above_that_mixture_meV_per_atom": -36}, "measured": ["Measured at an unlisted temperature: a = 10.212 Å, b = 5.581 Å and c = 14.499 Å (Bulletin de la Societe Francaise de Mineralogie et de Cristallographie 99, 3, 1976; COD 1528167). The relaxed volume is 0.5% smaller. In the measured cell, the relaxed fractional coordinates put every atom within 0.07 Å of its measured place.", "Measured: density 4.79 g/cm³.", "Measured: volume 15.90 Å³/atom (diffraction).", "Measured: volume 15.89 Å³/atom (diffraction)."], "notes_on_the_results": {"notes": ["Through its 3 O and 3 F, each Ta shares corners with 3 Ta (Ta–O–Ta 151 to 172°). That count leaves out K.", "The relaxed crystal is itself among the listed phases, one from the Materials Project, and the Materials Project or the COD lists a sample in its space group.", "No moments survive from a start with parallel spins.", "The band gap is direct, at the zone-boundary point k = (0.5, 0, 0). The valence bands are as high at Γ, to within 0.01 eV. Here k is in the reciprocal axes of the conventional cell.", "Its band edges weren't searched for again with spin–orbit coupling, so its gap with that may be too wide."]}, "run_times": {"relaxation_and_ground_state": ["The learned potential PET-MAD, first guess at the structure, which DFT may not use (52 atoms): 16 s on 4 vCPUs (AMD EPYC).", "r²SCAN single point, 2 runs (52 atoms): 16 s (12 k-points, spin-polarised) and 18 s (48 k-points) on 16 vCPUs (AMD EPYC).", "r²SCAN single point (52 atoms, 8 k-points): 22 s on 4 vCPUs (AMD EPYC).", "r²SCAN relaxation (52 atoms, 12 k-points, 7 steps): 19 s on 16 vCPUs (AMD EPYC).", "r²SCAN single point with band energies, 2 runs (52 atoms, 12 k-points): 14 s (bands at 13 k-points) and 38 s (bands at 40 k-points) on 16 vCPUs (AMD EPYC).", "r²SCAN+SOC single point with band energies (52 atoms, 8 k-points, bands at 11 k-points): 35 s on 16 vCPUs (AMD EPYC).", "Together these used 40 vCPU-minutes."]}}